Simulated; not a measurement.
{"formula": "La2C", "space_group": "R-3m", "property": "electric field gradients and quadrupole couplings", "method": {"name": "r²SCAN+rVV10", "program": "dft", "known_error": "In our tests on 74 crystals, 83 quadrupole couplings of various elements lay typically 10% from the measured ones, and within 25% four times in five, though small ones can be far off."}, "notes": ["The gradients are for atoms at rest. Vzz is the tensor's principal value of largest size. A coupling is the size of eQVzz/h, for the isotope's tabulated quadrupole moment Q (Stone, IAEA, INDC(NDS)-0833, 2021)."], "caution": "Some of these results are doubtful; see the notes after them.", "values": {"sites": {"La": {"Vzz_1e21_V_per_m2": -12.8, "asymmetry": 0.0, "Vzz_axis": "along c", "isotope": "139La", "quadrupole_coupling_size_MHz": 64.0, "highest_NQR_line_MHz": 13.7}, "C": {"Vzz_1e21_V_per_m2": 0.26, "asymmetry": 0.0}}}, "structure": {"cell": {"a": 3.721, "c": 20.754}, "sites": [["La", "6c", 0, 0, 0.2635], ["C", "3a", 0, 0, 0]], "relaxed_in": "r²SCAN+rVV10", "starting_structure": "a calculated one, made by putting other elements into a structure from the Materials Project or the Crystallography Open Database and relaxing it with the learned potential PET-OMat"}, "ground_state": {"method": "r²SCAN+rVV10", "program": "dft", "energy_above_hull_meV_per_atom": 0, "magnetic_order": "none"}, "notes_on_the_results": {"notes": ["At C, a coarser mesh of k-points may change the gradient by up to a quarter, or by 0.04 × 10²¹ V/m² where it is small."]}, "run_times": {"this_property": ["r²SCAN+rVV10 single point with electric field gradients, 2 runs (3 atoms): 4 s (5,324 k-points) and 14 s (13,500 k-points) on 16 vCPUs (AMD EPYC)."]}}